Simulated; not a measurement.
{"formula": "CaScCr2O8", "space_group": "I-4m2", "property": "Bader charges", "method": {"name": "r²SCAN+U (U = 1 eV on Cr), with Bader's analysis of the density", "program": "our DFT code", "known_error": "In our tests on over 100 crystals, our DFT code's and VASP's mean charges of an element differed by 0.01 e in the median, and by about 0.3 e at most, in perchlorates, where our DFT code's match a calculation with all the electrons."}, "notes": ["Sites are numbered by element in the order of the structure's list, and are given only where an element's atoms differ by 0.05 e or more.", "A Bader charge is not an oxidation state: in a salt it's usually smaller, and in an alloy it also counts how the atoms share the space.", "Our own script averages the atoms' charges, and gives any maximum of the density on a bond between two like atoms of a non-metal or metalloid to those atoms.", "Electrons between the atoms, as in an electride, count as an atom's unless the density has a maximum there.", "The remaining notes are on the crystal's structure and ground state.", "r²SCAN+U can choose the wrong magnetic order, or give one to a crystal that really has none."], "caution": "The crystal's structure or ground state is in some doubt; see the notes after the results.", "values": {"mean_charges_e": {"Ca": 1.63, "Sc": 2.18, "Cr": 2.16, "O": -1.02}, "charges_of_unlike_sites_e": {"Cr1": 2.11, "Cr2": 2.21, "O1": -1.07, "O2": -0.96}, "mean_basin_volumes_Å3": {"Ca": 10.7, "Sc": 8.7, "Cr": 7.2, "O": 14.3}}, "structure": {"cell": {"a": 6.96, "c": 6.132}, "sites": [["Ca", "2a", 0, 0, 0], ["Sc", "2c", 0, 0.5, 0.25], ["Cr", "2b", 0, 0, 0.5], ["Cr", "2d", 0, 0.5, 0.75], ["O", "8i", 0.1971, 0, 0.6639], ["O", "8i", 0.3197, 0, 0.0796]], "relaxed_in": "r²SCAN+U (U = 1 eV on Cr)", "starting_structure": "a calculated one from the Alexandria database"}, "ground_state": {"method": "r²SCAN+U", "program": "our DFT code", "energy_above_hull_meV_per_atom": 75, "magnetic_order": "ferromagnetic", "kind_of_order_is_decided_in_this_method": false}, "notes_on_the_results": {"notes": ["The remaining notes are on the crystal's structure and ground state.", "The magnetic order is undecided, since the lowest states are too close to rank with confidence.", "The Cr ions lie on a symmetry axis and, by a rough count from the net moment, may have their d level partly filled. Uniform strains that split it led to no clearly lower state, but no run started from a Jahn–Teller distortion that alternates from ion to ion. So r²SCAN+U could have missed a gap that needs such a distortion, or an order of the orbitals or charges.", "The ground state's Fermi level lies about 0.2 eV above a gap of about 1.7 eV, with 1 electron between them for every 12 atoms.", "The crystal comes out as a metal with its U, which suits insulators: a U favours moments, and an order of charges or orbitals that would open a gap can be missed."]}, "run_times": {"this_property": ["Our DFT code, r²SCAN+U single point with Bader charges (12 atoms, 576 k-points, spin-polarised): 29 s on 16 vCPUs (AMD EPYC)."]}}